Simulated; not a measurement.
{"formula": "Rb2KCeBr6", "space_group": "P2_1/c", "property": "magnetic ground state among collinear orders", "method": {"name": "r²SCAN+U (U = 1 eV on Ce)", "program": "dft", "known_error": "On oxides and halides of Ce and uranium we have tested it on only two measured magnets, which are too few to give its error."}, "notes": ["The moments are spins alone, and a site's is that within a sphere whose radius is about 0.4 of its atom's shortest bond.", "This is the lowest state found from seven collinear starts.", "The electrons with a U may settle in several states, and this is the lowest that a search found in this cell. The moment on Ce is the spin alone, without the orbital moment, which opposes the spin and is usually larger.", "In our tests on UO₂, CeO₂ and CeF₃, the gap in r²SCAN+U was about 1 to 3 eV too narrow (against the measured gaps in Chen and Kaltsoyannis, J. Phys. Chem. C 126, 11426, 2022; Lukens et al., Chemical Science, 2023; and Itoh et al., Journal of Luminescence, 2009)."], "caution": "Some of these results are doubtful; see the notes after them.", "structure": {"cell": {"a": 7.984, "b": 8.6, "c": 13.887, "beta": 123.78}, "sites": [["Rb", "4e", 0.2157, 0.0808, 0.7468], ["K", "2a", 0, 0, 0], ["Ce", "2d", 0.5, 0, 0.5], ["Br", "4e", 0.1482, 0.1811, 0.4456], ["Br", "4e", 0.2614, 0.7137, 0.4346], ["Br", "4e", 0.3833, 0.0437, 0.2622]], "relaxed_in": "r²SCAN+U (U = 1 eV on Ce)", "starting_structure": "a calculated one from the Alexandria database"}, "values": {"magnetic_order": "ferromagnetic", "kind_of_order_is_decided_in_this_method": false, "net_moment_μB_per_formula_unit": 1.0, "magnetisation_T": 0.029, "site_moments_μB": {"Ce": 1.01}}, "ground_state": {"method": "r²SCAN+U", "program": "dft", "energy_above_hull_meV_per_atom": 16}, "notes_on_the_results": {"notes": ["The magnetic order is undecided, since the lowest states are too close to rank with confidence. One of them has opposed spins and no net moment, and the values are for another. The spins lie 8.0 Å or more apart and hardly couple, so they would be paramagnetic at all but the lowest temperatures."]}}